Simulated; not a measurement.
{"material": "amorphous SiO₂/largely crystalline HfO₂ with an oxide layer of 75% Ge and 25% Be", "family": "dipole layers between amorphous silica and largely crystalline hafnia", "design": {"dopant": "Ge", "codopant": "Be", "share": 25}, "added_cations_1e14_per_cm2": {"Be": 1.81, "Ge": 5.44}, "method": "Learned potentials made this structure. NEP89 quenched the two films, and PET-MAD relaxed them, and then, with every mass set to 25 u, melted the middle of the stack at 5000 K, held it at 3200 K for 4.5 ps, cooled it to 1400 K in 9 ps and then to 100 K, and relaxed it. r²SCAN at 500 eV (PAW, Γ point, dipole correction) then relaxed it for up to 12 steps, towards 0.12 eV/Å. Atoms tagged 0 stayed where the potentials put them, and those tagged 2 moved as one body. The undoped stacks' and crystalline oxides' values were calculated beforehand in the DFT code, with the same PAW files. A threshold shift is the vacuum step of a blank, which is the same stack with a layer of HfO₂, less this stack's.", "check_against_measurements": "This method missed its check: for six elements, differences between mean shifts were 0.32 V off, where 0.25 was allowed and predicting no change gives 0.44. That supports a large change's direction, and not its size. The other quantities are unchecked. No measured shift was compared for Be. No measured shift was compared for Ge.", "limits": "There is no silicon channel, gate metal or fixed charge, and the layer was put at the interface by hand. The potentials have no explicit long-range electrostatics. PET-MAD's energies favour large dipoles more than r²SCAN's do, so it probably exaggerates differences between layers. The slab's free faces can set its gap. The melt's height is fixed by an assumed volume for each oxide, which the added thickness mostly repeats.", "note": "This is one small glass. Its step scatters from glass to glass by 0.6 to 1.2 V, depending on the layer, so only the mean of many is a prediction. A state's shares are as the DFT code divides it among the atoms, and another division would give other shares.", "zero_of_the_shifts": "The blank only adds HfO₂ to HfO₂, which should shift nothing, yet its vacuum step lies 0.26 ± 0.05 V from that of the stack with no layer, for an unknown cause. So the zero of these shifts is unsure by about that much, and those from the blank were mostly more negative than the measured ones. This layer's mean shift is negative from the blank and positive from the stack with no layer, so the calculation doesn't show which way it moves a threshold.", "threshold_shift_of_all_cells_V": {"mean": -0.013, "standard_error": 0.083, "cells": 125, "mean_from_the_stack_with_no_layer": 0.26}, "r2SCAN": {"vacuum_step_hafnia_less_silica_eV": -1.762, "slab_gap_eV": 4.203, "highest_filled_state_shares": {"O": 0.96, "Si": 0.03, "Hf": 0.0, "Ge": 0.0, "Be": 0.01}, "lowest_empty_state_shares": {"O": 0.52, "Si": 0.01, "Hf": 0.31, "Ge": 0.16, "Be": 0.0}, "threshold_shift_V": 0.396, "largest_force_left_eV_per_angstrom": 0.062, "dopants": {"Be": {"effective_coordination_number": 2.83, "oxygen_bond_angstrom": 1.524, "share_of_its_oxygens_on_Si": 0.5, "share_of_its_oxygens_on_Hf": 0.5}, "Ge": {"effective_coordination_number": 4.14, "oxygen_bond_angstrom": 1.768, "share_of_its_oxygens_on_Si": 0.29, "share_of_its_oxygens_on_Hf": 0.57}}, "Si_O_Si_bridges": 41, "oxygens_on_one_Si": 15, "O_O_bonds": 0}, "structure_from_the_learned_potentials": {"cell_angstrom": [10.5, 10.5, 29.0], "elements": "O O O O O Si Si O Si Si Si Si O O O O O O Si O O O Si O Si Si O Si Si O O O O O O Si O O O O Si O O O O Si Si Si O O O Si Si Si O O O O O O O Si O O O Si O O Si Si O O Hf O O O Hf Hf O O O O Hf O O Hf O O Hf O Hf O O O Hf O O O O O Hf Hf O O O O O O O Hf O O O O O O O Hf Hf Hf Hf O O O O O Hf O O Hf Hf O O Hf Hf O O Hf Hf O Hf Hf O O O O O O Ge Ge Ge Ge O Be O Be Ge O O O O O Ge O O O", "tags": "0001110111010010110000111011001110100011000101001010110000100111100011111221121121211121112222111222211222222112111211222111222222121121121112211111111111111111111111", "positions_angstrom": [[0.65, 7.372, 8.753], [7.923, 1.244, 8.982], [8.606, 9.774, 5.969], [7.796, 2.025, 14.29], [2.346, 0.665, 11.438], [7.603, 7.008, 10.144], [7.054, 9.508, 6.411], [6.369, 7.943, 10.601], [7.96, 2.844, 9.333], [4.952, 7.505, 11.25], [3.577, 5.791, 7.344], [0.412, 10.161, 15.554], [9.646, 9.429, 8.276], [1.666, 3.479, 5.417], [8.99, 7.816, 10.251], [0.365, 2.667, 7.515], [1.447, 3.179, 11.36], [2.024, 5.925, 11.198], [6.63, 6.561, 7.147], [2.725, 1.775, 7.038], [2.504, 6.864, 6.744], [7.392, 6.573, 8.591], [2.725, 2.189, 11.804], [10.375, 1.235, 10.949], [9.107, 3.084, 14.293], [6.426, 0.661, 8.719], [5.624, 0.758, 10.138], [10.232, 2.784, 11.499], [10.016, 9.482, 6.708], [9.395, 3.806, 5.644], [9.06, 3.209, 10.436], [7.747, 5.776, 11.224], [1.677, 1.389, 18.106], [0.58, 0.2, 6.525], [6.05, 2.221, 12.388], [1.262, 1.297, 7.528], [8.175, 3.65, 7.957], [7.003, 2.709, 5.718], [6.492, 3.205, 9.984], [3.639, 7.847, 10.284], [0.353, 3.848, 6.368], [1.536, 0.612, 8.957], [5.041, 6.431, 7.435], [3.982, 2.7, 10.938], [3.737, 4.37, 6.598], [5.531, 8.415, 14.26], [5.783, 1.675, 6.027], [3.136, 2.977, 6.033], [9.68, 2.901, 15.758], [4.432, 2.27, 5.3], [0.218, 9.266, 14.194], [7.929, 3.869, 6.37], [3.233, 6.211, 10.23], [1.082, 0.295, 10.48], [6.676, 9.743, 7.984], [6.801, 7.912, 6.242], [5.627, 1.62, 7.661], [6.175, 0.134, 5.585], [6.926, 9.29, 14.212], [0.434, 5.36, 6.985], [0.163, 8.031, 6.292], [10.216, 8.475, 9.467], [0.614, 9.263, 10.549], [10.01, 2.476, 13.1], [4.94, 8.082, 12.767], [0.928, 6.899, 7.198], [2.892, 5.455, 8.775], [7.207, 5.324, 6.26], [5.531, 2.237, 10.858], [6.191, 2.456, 13.962], [4.687, 5.876, 11.0], [10.272, 4.663, 11.882], [10.024, 3.188, 17.71], [1.514, 0.117, 21.687], [10.259, 8.223, 23.697], [3.263, 6.474, 16.287], [5.116, 5.368, 15.572], [3.262, 1.534, 22.171], [8.349, 7.303, 18.305], [9.391, 0.065, 16.016], [6.763, 0.164, 23.642], [1.533, 3.853, 17.788], [10.26, 6.782, 22.174], [6.742, 6.532, 20.084], [1.235, 6.632, 14.115], [8.636, 5.425, 19.478], [5.01, 7.897, 21.884], [3.364, 3.833, 19.429], [1.366, 0.072, 19.553], [5.976, 3.872, 14.598], [5.011, 9.37, 23.272], [8.522, 5.369, 21.688], [3.261, 0.165, 23.644], [8.508, 7.895, 21.886], [4.985, 0.271, 19.496], [6.771, 9.435, 19.483], [5.295, 7.162, 18.151], [6.757, 8.223, 23.7], [5.011, 2.648, 21.88], [6.762, 5.413, 23.643], [5.011, 4.12, 23.271], [1.481, 5.148, 19.482], [9.769, 7.36, 16.084], [10.264, 5.414, 23.647], [3.261, 5.415, 23.645], [3.262, 8.225, 23.698], [8.522, 0.117, 21.688], [1.513, 5.367, 21.688], [10.263, 0.163, 23.645], [10.433, 7.893, 17.905], [10.249, 4.064, 19.671], [8.512, 2.646, 21.885], [3.352, 2.299, 16.189], [9.872, 9.579, 18.917], [8.422, 2.001, 18.377], [1.51, 7.895, 21.887], [5.937, 7.042, 15.011], [7.541, 0.208, 15.369], [3.26, 6.785, 22.173], [6.759, 6.784, 22.174], [1.512, 9.37, 23.273], [10.256, 1.259, 20.13], [6.887, 4.086, 19.506], [3.346, 6.442, 19.781], [5.016, 0.121, 21.687], [10.263, 2.973, 23.695], [8.512, 9.369, 23.273], [6.76, 2.974, 23.696], [1.514, 2.646, 21.883], [1.514, 4.119, 23.272], [8.539, 0.336, 19.576], [3.264, 2.973, 23.697], [3.21, 0.885, 20.148], [5.082, 5.116, 19.321], [6.76, 1.536, 22.172], [10.301, 6.62, 19.962], [6.427, 0.057, 16.962], [8.515, 4.119, 23.272], [3.196, 7.651, 18.072], [6.677, 1.434, 20.018], [4.531, 0.361, 16.37], [10.263, 1.532, 22.171], [5.012, 5.37, 21.686], [1.4, 6.496, 17.967], [1.084, 9.249, 16.721], [1.836, 8.705, 19.128], [4.45, 9.275, 15.153], [5.049, 4.635, 17.44], [2.136, 2.48, 14.911], [10.31, 7.585, 14.464], [2.949, 2.664, 18.049], [8.912, 5.584, 12.509], [5.581, 1.233, 14.824], [7.214, 2.657, 19.15], [4.111, 9.593, 18.045], [1.238, 4.782, 11.542], [6.773, 7.819, 18.835], [8.935, 4.758, 17.637], [4.578, 1.717, 18.134], [9.197, 7.152, 13.183], [8.502, 4.525, 13.855], [1.28, 0.977, 15.146], [2.288, 5.625, 15.014], [2.991, 2.33, 13.391], [1.388, 4.059, 15.049], [3.709, 5.098, 14.199]]}, "structure_after_r2SCAN": {"cell_angstrom": [10.5, 10.5, 29.0], "elements": "O O O O O Si Si O Si Si Si Si O O O O O O Si O O O Si O Si Si O Si Si O O O O O O Si O O O O Si O O O O Si Si Si O O O Si Si Si O O O O O O O Si O O O Si O O Si Si O O Hf O O O Hf Hf O O O O Hf O O Hf O O Hf O Hf O O O Hf O O O O O Hf Hf O O O O O O O Hf O O O O O O O Hf Hf Hf Hf O O O O O Hf O O Hf Hf O O Hf Hf O O Hf Hf O Hf Hf O O O O O O Ge Ge Ge Ge O Be O Be Ge O O O O O Ge O O O", "tags": "0001110111010010110000111011001110100011000101001010110000100111100011111221121121211121112222111222211222222112111211222111222222121121121112211111111111111111111111", "positions_angstrom": [[0.65, 7.372, 8.753], [7.923, 1.244, 8.982], [8.606, 9.774, 5.969], [7.6, 1.963, 14.246], [2.287, 0.644, 11.422], [7.576, 6.997, 10.132], [7.054, 9.508, 6.411], [6.341, 7.922, 10.604], [7.914, 2.847, 9.321], [4.904, 7.48, 11.201], [3.577, 5.791, 7.344], [0.157, 10.058, 15.427], [9.646, 9.429, 8.276], [1.666, 3.479, 5.417], [8.967, 7.796, 10.251], [0.365, 2.667, 7.515], [1.371, 3.165, 11.33], [1.953, 5.902, 11.164], [6.63, 6.561, 7.147], [2.725, 1.775, 7.038], [2.504, 6.864, 6.744], [7.392, 6.573, 8.591], [2.656, 2.173, 11.746], [10.322, 1.224, 10.877], [8.933, 2.98, 14.203], [6.426, 0.661, 8.719], [5.598, 0.747, 10.124], [10.166, 2.752, 11.464], [10.016, 9.482, 6.708], [9.395, 3.806, 5.644], [8.997, 3.219, 10.431], [7.669, 5.685, 11.101], [1.247, 1.28, 17.951], [0.58, 0.2, 6.525], [5.884, 2.226, 12.369], [1.262, 1.297, 7.528], [8.175, 3.65, 7.957], [7.003, 2.709, 5.718], [6.436, 3.19, 9.963], [3.601, 7.821, 10.233], [0.353, 3.848, 6.368], [1.536, 0.612, 8.957], [5.041, 6.431, 7.435], [3.893, 2.69, 10.854], [3.737, 4.37, 6.598], [5.336, 8.365, 14.213], [5.783, 1.675, 6.027], [3.136, 2.977, 6.033], [9.539, 2.784, 15.651], [4.432, 2.27, 5.3], [-0.08, 9.187, 14.064], [7.929, 3.869, 6.37], [3.181, 6.196, 10.225], [1.036, 0.275, 10.455], [6.676, 9.743, 7.984], [6.801, 7.912, 6.242], [5.627, 1.62, 7.661], [6.175, 0.134, 5.585], [6.729, 9.244, 14.208], [0.434, 5.36, 6.985], [0.163, 8.031, 6.292], [10.194, 8.458, 9.465], [0.583, 9.246, 10.55], [9.876, 2.379, 13.04], [4.818, 8.05, 12.706], [0.928, 6.899, 7.198], [2.892, 5.455, 8.775], [7.207, 5.324, 6.26], [5.449, 2.231, 10.815], [6.006, 2.444, 13.944], [4.628, 5.852, 10.993], [10.206, 4.627, 11.904], [9.67, 2.939, 17.63], [1.056, -0.123, 21.499], [9.801, 7.982, 23.509], [2.909, 6.407, 16.111], [4.808, 5.327, 15.498], [2.804, 1.294, 21.982], [7.919, 7.084, 18.127], [9.165, 0.027, 15.918], [6.305, -0.076, 23.454], [1.15, 3.727, 17.621], [9.802, 6.542, 21.986], [6.293, 6.313, 19.898], [0.932, 6.563, 13.964], [8.194, 5.193, 19.279], [4.552, 7.657, 21.695], [2.928, 3.639, 19.332], [0.92, -0.1, 19.351], [5.778, 3.846, 14.61], [4.553, 9.13, 23.084], [8.064, 5.129, 21.5], [2.803, -0.075, 23.455], [8.05, 7.655, 21.698], [4.547, 0.068, 19.335], [6.328, 9.198, 19.346], [4.867, 6.968, 17.951], [6.299, 7.983, 23.512], [4.553, 2.408, 21.692], [6.304, 5.173, 23.454], [4.553, 3.88, 23.083], [1.065, 4.995, 19.294], [9.402, 7.256, 15.93], [9.806, 5.174, 23.459], [2.803, 5.175, 23.457], [2.804, 7.985, 23.51], [8.064, -0.123, 21.5], [1.055, 5.127, 21.5], [9.805, -0.077, 23.457], [10.025, 7.705, 17.768], [9.84, 3.871, 19.524], [8.053, 2.406, 21.697], [3.019, 2.196, 16.081], [9.425, 9.41, 18.688], [7.973, 1.794, 18.168], [1.052, 7.655, 21.699], [5.681, 7.005, 15.009], [7.284, 0.168, 15.362], [2.802, 6.545, 21.984], [6.301, 6.544, 21.986], [1.053, 9.13, 23.085], [9.791, 1.057, 19.929], [6.437, 3.869, 19.283], [2.912, 6.268, 19.609], [4.558, -0.119, 21.499], [9.805, 2.733, 23.506], [8.054, 9.129, 23.084], [6.301, 2.734, 23.508], [1.056, 2.406, 21.695], [1.056, 3.879, 23.084], [8.073, 0.122, 19.372], [2.805, 2.733, 23.509], [2.757, 0.662, 19.965], [4.627, 4.914, 19.166], [6.302, 1.296, 21.984], [9.864, 6.42, 19.757], [6.105, -0.067, 16.913], [8.056, 3.879, 23.084], [2.773, 7.522, 17.885], [6.243, 1.229, 19.839], [4.23, 0.282, 16.233], [9.804, 1.292, 21.983], [4.554, 5.13, 21.498], [1.011, 6.338, 17.771], [0.774, 9.096, 16.589], [1.392, 8.522, 18.987], [4.196, 9.233, 15.009], [4.508, 4.449, 17.291], [1.855, 2.375, 14.758], [10.013, 7.517, 14.341], [2.563, 2.534, 17.894], [8.766, 5.478, 12.428], [5.378, 1.218, 14.8], [6.75, 2.434, 18.929], [3.705, 9.44, 17.854], [1.151, 4.769, 11.501], [6.345, 7.605, 18.651], [8.536, 4.498, 17.48], [4.183, 1.566, 18.036], [8.891, 7.067, 13.088], [8.308, 4.397, 13.732], [1.089, 0.817, 14.964], [2.017, 5.544, 14.808], [2.885, 2.284, 13.34], [1.149, 3.975, 14.812], [3.492, 5.08, 14.038]]}, "run_times": ["melt and quench of 2 cells with the learned potential PET-MAD, 64 runs (166 atoms): 2,776 to 7,722 s each on 4 vCPUs (AMD EPYC, Intel Xeon).", "r²SCAN relaxation, 128 runs (166 atoms): 108 to 814 s each on 16 vCPUs (AMD EPYC, Intel Xeon).", "HSE06 single point, 4 runs (166 atoms): 473 to 689 s each on 16 vCPUs (AMD EPYC)."]}